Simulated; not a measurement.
{"formula": "C6H8Ag2N4O6S", "space_group": "P-1", "property": "effective masses", "method": {"name": "r²SCAN+rVV10 without spin–orbit coupling or phonons, as the bare bands' conductivity masses, averaged over each edge's carriers at 300 K", "program": "The DFT code and BoltzTraP2 26.3.1"}, "notes": ["A carrier's mass is the harmonic mean over directions.", "The distance to the next band is the least at one k-point, among the states within 0.1 eV of the edge.", "Values are capped at 50 mₑ. A heavier mass is only rough, and the interpolation's noise can make it far too light.", "Coordinates of k are in the reciprocal axes of the conventional cell.", "The remaining notes are on the crystal's structure and ground state.", "r²SCAN+rVV10 puts Cu's and Ag's filled d levels too high, so such a compound's gap is typically 0.6 to 1.1 eV too narrow, and can close."], "caution": "Some of these results are doubtful; see the notes after them.", "structure": {"cell": {"a": 8.092, "b": 8.686, "c": 8.888, "alpha": 87.03, "beta": 74.15, "gamma": 66.77}, "sites": [["Ag", "2i", 0.0693, 0.205, 0.4467], ["Ag", "2i", 0.2628, 0.4594, 0.3817], ["C", "2i", 0.1247, 0.1968, 0.792], ["C", "2i", 0.1408, 0.1877, 0.0696], ["C", "2i", 0.1647, 0.2518, 0.9192], ["C", "2i", 0.2239, 0.3837, 0.8973], ["C", "2i", 0.2399, 0.4529, 0.7496], ["C", "2i", 0.2583, 0.4423, 0.026], ["O", "2i", 0.1174, 0.9404, 0.3293], ["O", "2i", 0.235, 0.8119, 0.9276], ["O", "2i", 0.2798, 0.7041, 0.4673], ["O", "2i", 0.3804, 0.699, 0.1833], ["O", "2i", 0.4315, 0.8855, 0.3454], ["O", "2i", 0.4783, 0.8416, 0.6512], ["N", "2i", 0.1375, 0.2697, 0.6588], ["N", "2i", 0.1682, 0.252, 0.1862], ["N", "2i", 0.1953, 0.3991, 0.6377], ["N", "2i", 0.2279, 0.3809, 0.1636], ["H", "2i", 0.0758, 0.0963, 0.8], ["H", "2i", 0.0954, 0.0853, 0.0952], ["H", "2i", 0.298, 0.7873, 0.0105], ["H", "2i", 0.2858, 0.5555, 0.7234], ["H", "2i", 0.306, 0.5436, 1.0168], ["H", "2i", 0.3248, 0.8207, 0.8319], ["H", "2i", 0.4473, 0.8532, 0.5511], ["H", "2i", 0.4764, 0.0704, 0.3426], ["S", "2i", 0.3021, 0.8086, 0.3293]], "relaxed_in": "r²SCAN+rVV10", "starting_structure": "a measured one from the Crystallography Open Database"}, "values": {"electron_mass_mₑ": 3.7, "electron_masses_by_direction_mₑ": {"along c": 1.3, "at 3° from b": 35, "normal to the bc plane": "over 50"}, "electron_mass_within_layers_mₑ": 2.5, "electron_density_of_states_mass_mₑ": 7.6, "effective_density_of_conduction_states_at_300_K_per_cm3": 5.2e+20, "conduction_bottom_at": "Γ", "distance_to_the_next_conduction_band_eV": 0.04, "hole_mass_mₑ": 8.7, "hole_masses_by_direction_mₑ": {"at 2° from c": 3.6, "at 2° from b": 16, "normal to the bc plane": "over 50"}, "hole_mass_within_layers_mₑ": 5.8, "hole_density_of_states_mass_mₑ": 9.2, "effective_density_of_valence_states_at_300_K_per_cm3": 7e+20, "valence_top_at": "zone-boundary point k = (0.5, 0.5, 0.5)", "distance_to_the_next_valence_band_eV": 0.05}, "ground_state": {"method": "r²SCAN+rVV10", "program": "dft", "energy_above_hull_meV_per_atom": 294, "magnetic_order": "none"}, "notes_on_the_results": {"notes": ["Electrons, whose edge lies at Γ: 1.27 mₑ along c, 35.4 at 3° from b and 370 normal to the bc plane, with a harmonic mean of 3.66. Within the layers the mass runs from 1.27 mₑ along c to 35.4 at 3° from b, with a harmonic mean of 2.45. Their density-of-states mass, with all bands and valleys, is 7.58 mₑ. At the edge's own wavevector, the next band lies 0.20 eV higher. Among the states within 0.1 eV of the edge, that vertical distance falls to about 0.04 eV.", "Holes, whose edge lies at the zone-boundary point k = (0.5, 0.5, 0.5): 3.57 mₑ at 2° from c, 16.0 at 2° from b and 280 normal to the bc plane, with a harmonic mean of 8.66. Within the layers the mass runs from 3.57 mₑ at 2° from c to 16.0 along b, with a harmonic mean of 5.84. Their density-of-states mass, with all bands and valleys, is 9.23 mₑ. At the edge's own wavevector, the next band lies 0.09 eV lower. Among the states within 0.1 eV of the edge, that vertical distance falls to about 0.05 eV.", "HSE06 puts the conduction bottom at zone-boundary point k = (0.5, 0, 0), so the electrons' masses may differ from these.", "The gap of these bands, 1.45 eV, is well under HSE06's with spin–orbit coupling, 2.60, so their edges may be other states than the real ones, or have other shapes.", "The remaining notes are on the crystal's structure and ground state.", "Its volume ends 6% smaller than in the measured structure from which it began. The calculation leaves out thermal and zero-point expansion."], "on_the_method": {"known_error": "We have no test on bands as narrow as its electrons' and holes', whose masses depend strongly on the functional, and whose real carriers often hop as small polarons."}}, "run_times": {"this_property": ["r²SCAN+rVV10 single point with band energies, 5 runs (54 atoms, 3×3×3 k-mesh): from 25 s (bands at 61 k-points) to 71 s (bands at 320 k-points) on 16 vCPUs (AMD EPYC), summing to 4.0 min.", "BoltzTraP2, band interpolation and Boltzmann transport (54 atoms, 9 bands, 583 irreducible k-points): 11 s on 4 vCPUs (AMD EPYC).", "Together these used 65 vCPU-minutes."]}}